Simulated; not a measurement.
{"material": "TiN(001) on Mo₂N(101) (anti-anatase structure)", "family": "metal films on conducting carbides and nitrides", "design": {"metal": "TiN(001)", "substrate": "Mo2N(101)"}, "interface": "TiN(001) on Mo₂N(101) (anti-anatase structure)", "metal_structure": "rock salt", "model": "A clean film on a clean face, at 0 K. It is strained to a common cell with at least six of its atoms to a layer, and never to a smaller one or a multiple of that, even where the two lattices match, so it usually meets the face at many different sites. The work of adhesion is the work to part them, or twice the metal's surface energy if that is less. The contact angle follows from it by the Young–Dupré equation.", "method": "r²SCAN+rVV10 with PAW at 450 eV, in the DFT code. The learned potential PET-MAD searched for the face's reconstruction and the film's placing, and DFT relaxed the lowest that it found, with the ceramic's lower half held and the film's outer layers rigid. There is no dipole correction. The metal's surface energy is for the film's own strain, by r²SCAN+rVV10, with its own PAW datasets and a smooth cutoff centred on 510 eV. The crystal was strained in the plane as the film is, and its planes' spacing was relaxed. A slab of eight such planes, with one cell in the plane and so no room to reconstruct, was relaxed, and counted from that crystal. With no strain that method gives 1.77 J/m², against 1.78 at 450 eV in the DFT code. Each material's crystal, the ceramic's surface energy and an insulator's band edges were calculated once beforehand, and aren't among this design's timed runs. The crystals and edges are from the DFT code, and a surface energy whose method isn't given above is from the DFT code.", "check_against_measurements": {"summary": "The work of adhesion was compared with published wetting, mostly read at second hand (Samsonov 1980, Xiao 1996, Nicholas 1998, Frage 2002, and others). Nearly all is of liquid drops, whose works were divided by 0.78, the median ratio of the liquids' measured tensions to the calculated surface energies. Only six pairs on these crystals were scored, too few for a verdict. Changes between Ag, Cu, Co and Ni on TiN were 0.89 J/m² off, against 1.68 for predicting none. The one change of substrate was 2.7 J/m² off, against a single doubtful angle for Co on ZrN, so the least change is supported only for a change of metal. On TiN and TiC, Ag, Cu, Co and Sn came out 0.5 to 1.2 J/m² too high. Pairs that reacted in the laboratory or were disputed were left out, though some are allowed here, such as Co on TiC. The angle was not scored, and the height is unchecked. Those six are all on the rock salt structure. Two that were found later, Cu on Mo₂C and Ag on Ti₂SnC, were missed by 0.1 and 0.2 J/m². The second was calculated to wet fully, so its value is just twice silver's surface energy. The other structures are unchecked, as are films of Sb, Bi and compounds.", "properties": {"work of adhesion": {"bar": "missed, with an error in a change of 1.30 J/m² where at most 0.45 was allowed, on 4 independent changes where 8 were needed", "least_change_taken_as_resolved": "1.5 J/m²"}}}, "warnings": ["The film is perfectly ordered, and none of its elements is let gather at a face. Its contact angle is only formal."], "caution": "Some of these results are doubtful; see the notes after them.", "work_of_adhesion_J_per_m2": 3.0, "work_to_part_J_per_m2": 3.0, "work_to_part_before_sides_relax_J_per_m2": 4.6, "work_to_part_by_PET_MAD_J_per_m2": 2.07, "given_back_as_sides_relax_J_per_m2": {"film": 0.65, "ceramic": 0.96}, "contact_angle_degrees": 57, "metal_surface_energy_J_per_m2": 1.93, "ceramic_surface_energy_mean_of_both_faces_J_per_m2": 2.63, "first_layer_above_highest_ceramic_atom_angstrom": 1.94, "first_layer_to_nearest_ceramic_atom": {"N–Mo": {"least_angstrom": 2.06, "mean_angstrom": 2.41, "film_atoms": 4, "film_atoms_near_the_least": 3, "near_means_within_angstrom": 0.35}, "N–N": {"least_angstrom": 2.6, "mean_angstrom": 2.77, "film_atoms": 4, "film_atoms_near_the_least": 3, "near_means_within_angstrom": 0.35}, "Ti–Mo": {"least_angstrom": 2.69, "mean_angstrom": 2.77, "film_atoms": 4, "film_atoms_near_the_least": 4, "near_means_within_angstrom": 0.35}, "Ti–N": {"least_angstrom": 2.06, "mean_angstrom": 2.63, "film_atoms": 4, "film_atoms_near_the_least": 2, "near_means_within_angstrom": 0.35}}, "in_the_top_angstrom_of_a_cell_of_the_bare_face": "1 N and 1 Mo", "area_angstrom2": 38.1, "film_principal_strains": [0.0618, 0.0053], "angle_as_laid_between_film_shortest_in_plane_bond_and_face_shortest_repeat_degrees": 0.0, "k_mesh": [6, 3, 1], "crystals": ["Mo₂N is indexed in I41/amd, with a = 4.248 Å, c = 7.903 Å, as DFT relaxed it. It started from the Crystallography Open Database's entry 1541975, which PET-MAD relaxed first."], "structure_relaxed_by_PET_MAD": {"cell_angstrom": [[1.818, 3.839, 0.0], [-8.11, 3.839, 0.0], [0.0, 0.0, 29.414]], "elements": ["Mo", "Mo", "N", "N", "N", "N", "Mo", "Mo", "Mo", "Mo", "Mo", "Mo", "Mo", "Mo", "N", "N", "N", "N", "Mo", "Mo", "Mo", "Mo", "Mo", "Mo", "Mo", "Mo", "N", "N", "N", "N", "Mo", "Mo", "Mo", "Mo", "Mo", "Mo", "Ti", "Ti", "Ti", "Ti", "N", "N", "N", "N", "Ti", "Ti", "Ti", "Ti", "N", "N", "N", "N", "Ti", "Ti", "Ti", "Ti", "N", "N", "N", "N", "Ti", "Ti", "Ti", "Ti", "N", "N", "N", "N"], "positions_angstrom": [[1.42, 4.019, 5.693], [-3.543, 4.019, 5.693], [0.513, 2.096, 5.5], [-2.633, 5.936, 5.5], [-0.263, 4.812, 6.407], [-5.227, 4.812, 6.407], [-1.127, 2.87, 6.519], [-4.273, 6.709, 6.519], [-1.851, 5.567, 7.386], [-6.815, 5.567, 7.386], [0.803, 4.306, 8.244], [-4.16, 4.306, 8.244], [-1.637, 3.115, 9.161], [-4.783, 6.954, 9.161], [-0.841, 5.085, 9.241], [-5.805, 5.085, 9.241], [-0.175, 0.083, 10.17], [-3.321, 3.922, 10.17], [0.646, 2.044, 10.222], [-4.318, 2.044, 10.222], [-1.816, 0.844, 11.212], [-5.056, 4.752, 11.146], [-2.239, 3.409, 11.989], [-5.542, 7.336, 12.054], [0.088, 2.287, 13.042], [-3.157, 6.191, 12.766], [1.014, 4.198, 13.18], [-4.01, 4.192, 12.79], [-2.909, 2.123, 15.704], [-5.032, 6.629, 15.466], [-0.717, 4.934, 13.932], [-5.424, 5.258, 13.935], [-8.484, 3.907, 15.443], [-3.234, 3.749, 14.567], [-0.979, 2.704, 15.599], [-3.184, 5.978, 15.656], [-3.889, 4.041, 17.632], [-0.517, 4.895, 17.427], [-7.555, 5.818, 17.686], [-4.873, 6.845, 17.614], [-1.39, 2.989, 17.615], [-6.733, 7.786, 17.612], [-5.705, 4.889, 17.702], [-2.902, 5.915, 17.674], [-2.73, 5.863, 19.695], [-1.572, 3.003, 19.641], [-6.808, 7.813, 19.738], [-5.685, 4.905, 19.764], [-3.64, 3.946, 19.68], [-0.691, 4.935, 19.628], [-7.691, 5.88, 19.73], [-4.778, 6.828, 19.728], [-3.639, 3.956, 21.801], [-0.703, 4.916, 21.801], [-7.694, 5.876, 21.801], [-4.758, 6.836, 21.801], [-1.612, 2.997, 21.801], [-6.785, 7.796, 21.801], [-5.666, 4.916, 21.801], [-2.73, 5.876, 21.801], [-2.73, 5.876, 23.914], [-1.612, 2.997, 23.914], [-6.785, 7.796, 23.914], [-5.666, 4.916, 23.914], [-3.639, 3.956, 23.914], [-0.703, 4.916, 23.914], [-7.694, 5.876, 23.914], [-4.758, 6.836, 23.914]]}, "structure_relaxed_by_DFT": {"cell_angstrom": [[1.818, 3.839, 0.0], [-8.11, 3.839, 0.0], [0.0, 0.0, 29.414]], "elements": ["Mo", "Mo", "N", "N", "N", "N", "Mo", "Mo", "Mo", "Mo", "Mo", "Mo", "Mo", "Mo", "N", "N", "N", "N", "Mo", "Mo", "Mo", "Mo", "Mo", "Mo", "Mo", "Mo", "N", "N", "N", "N", "Mo", "Mo", "Mo", "Mo", "Mo", "Mo", "Ti", "Ti", "Ti", "Ti", "N", "N", "N", "N", "Ti", "Ti", "Ti", "Ti", "N", "N", "N", "N", "Ti", "Ti", "Ti", "Ti", "N", "N", "N", "N", "Ti", "Ti", "Ti", "Ti", "N", "N", "N", "N"], "positions_angstrom": [[1.42, 4.019, 5.693], [-3.543, 4.019, 5.693], [0.513, 2.096, 5.5], [-2.633, 5.936, 5.5], [-0.263, 4.812, 6.407], [-5.227, 4.812, 6.407], [-1.127, 2.87, 6.519], [-4.273, 6.709, 6.519], [-1.851, 5.567, 7.386], [-6.815, 5.567, 7.386], [0.803, 4.306, 8.244], [-4.16, 4.306, 8.244], [-1.637, 3.115, 9.161], [-4.783, 6.954, 9.161], [-0.841, 5.085, 9.241], [-5.805, 5.085, 9.241], [-0.175, 0.083, 10.17], [-3.321, 3.922, 10.17], [0.646, 2.044, 10.222], [-4.318, 2.044, 10.222], [-1.805, 0.861, 11.189], [-5.045, 4.742, 11.129], [-2.241, 3.408, 11.981], [-5.498, 7.31, 12.055], [0.112, 2.266, 13.01], [-3.203, 6.221, 12.775], [1.018, 4.175, 13.136], [-4.036, 4.225, 12.787], [-2.898, 2.101, 15.658], [-5.024, 6.575, 15.469], [-0.715, 4.883, 13.904], [-5.483, 5.191, 13.929], [-8.461, 3.851, 15.482], [-3.209, 3.726, 14.532], [-0.943, 2.631, 15.554], [-3.188, 5.932, 15.632], [-3.856, 4.007, 17.616], [-0.62, 4.893, 17.375], [-7.508, 5.766, 17.662], [-4.814, 6.817, 17.589], [-1.362, 2.933, 17.59], [-6.729, 7.753, 17.577], [-5.667, 4.854, 17.686], [-2.803, 5.858, 17.659], [-2.642, 5.802, 19.661], [-1.545, 2.958, 19.59], [-6.823, 7.796, 19.661], [-5.653, 4.877, 19.749], [-3.619, 3.916, 19.644], [-0.672, 4.891, 19.587], [-7.67, 5.844, 19.684], [-4.752, 6.801, 19.692], [-3.617, 3.925, 21.76], [-0.681, 4.884, 21.76], [-7.672, 5.844, 21.76], [-4.736, 6.804, 21.76], [-1.59, 2.965, 21.76], [-6.764, 7.764, 21.76], [-5.645, 4.884, 21.76], [-2.709, 5.844, 21.76], [-2.709, 5.844, 23.872], [-1.59, 2.965, 23.872], [-6.764, 7.764, 23.872], [-5.645, 4.884, 23.872], [-3.617, 3.925, 23.872], [-0.681, 4.884, 23.872], [-7.672, 5.844, 23.872], [-4.736, 6.804, 23.872]]}, "notes_on_the_results": {"warnings": ["To fit the cell, the film's area is enlarged by over 5%. The metal's surface energy is that strained film's. The comparison with measurements used unstrained ones, so it doesn't test this one.", "The work to part, the contact angle and any cap on the work of adhesion are the strained film's too. A thick film or a drop would shed the strain, and its values would need a less strained cell."]}, "run_times": ["search of a film's placings with PET-MAD (68 atoms): 65 s on 16 vCPUs (AMD EPYC).", "r²SCAN+rVV10 relaxation of a slab, 5 runs (32 to 68 atoms): 35 to 622 s each on 16 vCPUs (AMD EPYC, Intel Xeon).", "r²SCAN+rVV10 relaxation of a metal's crystal and slab, 2 runs (16 atoms): 26 to 81 s each on 16 vCPUs (AMD EPYC, Intel Xeon)."]}